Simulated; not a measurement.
{"formula": "Ca2Ni2In", "space_group": "Immm", "property": "relaxed structure and formation energy", "method": {"name": "r²SCAN", "program": "dft", "known_error": "On alloys and other crystals with few anions or none in our tests, it missed measured formation enthalpies by 0.05 eV per atom and volumes by 1.5% on average. Its competing phases and elements may have used any of our builds. Put on one zero, their energies agreed within 0.13 meV per atom in nine of ten, but about one magnetic run in fifty ended in another state."}, "notes": ["A learned potential took the relaxation's first steps, and DFT finished it. No distortion of lower symmetry was looked for, except any that an order of spins or orbitals brings, so the crystal may be unstable against one.", "The hull is built from a list of measured and predicted phases of these elements, in the same method. Most of those were relaxed by a learned potential and then loosely by DFT, which in a few left the potential's cell as it was.", "In our tests the cohesive energies of 22 transition metals missed by 0.4 eV per atom on average, and a compound carries its elements' errors in proportion.", "The states at the Fermi level are averaged over about 0.1 eV.", "The formation energy is relative to fcc Ca, ferromagnetic fcc Ni and tetragonal In."], "caution": "Some of these results are doubtful; see the notes after them.", "structure": {"cell": {"a": 4.246, "b": 5.543, "c": 8.841}, "sites": [["Ca", "4i", 0, 0, 0.2992], ["Ni", "4g", 0, 0.2824, 0], ["In", "2b", 0, 0.5, 0.5]], "relaxed_in": "r²SCAN", "before_relaxation": {"source": "a calculated one from the Alexandria database", "space_group": "Immm", "cell": {"a": 4.274, "b": 5.601, "c": 8.909}, "sites": [["Ca", "4i", 0, 0, 0.2995], ["Ni", "4g", 0, 0.2812, 0], ["In", "2b", 0, 0.5, 0.5]]}}, "values": {"formation_energy_eV_per_atom": -0.26, "energy_above_hull_meV_per_atom": 51, "cohesive_energy_eV_per_atom": 3.43, "band_gap_eV": 0.0, "states_at_fermi_level_per_eV_per_atom": 0.7, "unenhanced_sommerfeld_coefficient_mJ_per_K2_per_mol_of_atoms": 1.66, "density_g_per_cm3": 4.99, "volume_Å3_per_atom": 20.81, "magnetic_order": "none", "dimensions_of_bonding": 3, "is_polar": false, "nearest_neighbours_Å": {"Ni–Ni": 2.41, "Ni–In": 2.64, "Ca–Ni": 3.02}, "neighbours": {"Ca": "6 Ni (4 at 3.02 and 2 at 3.07 Å), 4 In (2 at 3.29 and 2 at 3.39 Å) and 5 Ca (1 at 3.55 and 4 at 3.60 Å)", "Ni": "1 Ni at 2.41 Å, 2 In at 2.64 Å and 6 Ca (4 at 3.02 and 2 at 3.07 Å)", "In": "4 Ni at 2.64 Å and 8 Ca (4 at 3.29 and 4 at 3.39 Å) [icosahedron]"}, "lowest_mixture_of_other_formulas": [{"formula": "CaNi3", "space_group": "R-3m", "share_of_atoms": 0.533, "formation_energy_eV_per_atom": -0.115, "structure_is_from": "the Materials Project"}, {"formula": "CaIn", "space_group": "I4/mmm", "share_of_atoms": 0.267, "formation_energy_eV_per_atom": -0.586, "structure_is_from": "the Materials Project"}, {"formula": "Ca2In", "space_group": "Pnma", "share_of_atoms": 0.2, "formation_energy_eV_per_atom": -0.468, "structure_is_from": "the Materials Project"}], "energy_above_that_mixture_meV_per_atom": 51}, "notes_on_the_results": {"notes": ["Another structure of this formula, one built by analogy with a form of Ca₂Pd₂In, in space group C2/c, lies 18 meV per atom below the crystal. That structure has a formation energy of −0.279 eV per atom and 20.8 Å³ per atom, and is listed with 10 atoms in its primitive cell. On its own mesh of k-points, that structure's gap is zero in r²SCAN.", "No lower state came from starting with parallel or opposed spins."]}, "run_times": {"relaxation_and_ground_state": ["The learned potential PET-OMat, first guess at the structure, which DFT may not use (5 atoms): 11 s on 4 vCPUs (AMD EPYC).", "r²SCAN single point, 9 runs (5 atoms): from 10 s (320 k-points, light settings) to 21 s (864 k-points) on 4 vCPUs, summing to 2.4 min.", "r²SCAN single point, 4 runs (10 atoms, 240 k-points, spin-polarised, light settings): 6 to 18 s each on 16 vCPUs, summing to 44 s.", "r²SCAN relaxation (5 atoms, 432 k-points, 5 steps): 22 s on 4 vCPUs (Intel Xeon).", "r²SCAN single point with band energies (5 atoms, 480 k-points, bands at 313 k-points): 17 s on 4 vCPUs (AMD EPYC).", "Together these used 25 vCPU-minutes."]}}